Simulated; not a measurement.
{"formula": "LaPd2Al", "space_group": "Pnma", "property": "electric field gradients and quadrupole couplings", "method": {"name": "r²SCAN", "program": "our DFT code", "known_error": "In our tests on 74 crystals, 83 quadrupole couplings of various elements lay typically 10% from the measured ones, and within 25% four times in five, though small ones can be far off."}, "notes": ["The gradients are for atoms at rest. Vzz is the tensor's principal value of largest size. A coupling is the size of eQVzz/h, for the isotope's tabulated quadrupole moment Q (Stone, IAEA, INDC(NDS)-0833, 2021).", "The gradient at Pd is what is left of large parts that cancel. In our repeats of gradients over 0.3 × 10²¹ V/m² that passed our other checks, our DFT code's and VASP's sizes differed by over a quarter at 3 of 36 sites of Pd and 12 of 55 of Pt."], "caution": "Some of these results are doubtful; see the notes after them.", "values": {"sites": {"La": {"Vzz_1e21_V_per_m2": 4.23, "asymmetry": 0.14, "isotope": "139La", "quadrupole_coupling_size_MHz": 21.1, "highest_NQR_line_MHz": 4.51}, "Pd": {"Vzz_1e21_V_per_m2": -8.93, "asymmetry": 0.83, "isotope": "105Pd", "quadrupole_coupling_size_MHz": 143, "highest_NQR_line_MHz": 38.7}, "Al": {"Vzz_1e21_V_per_m2": 2.15, "asymmetry": 0.03, "Vzz_axis": "at 83° to its shortest bond (to Pd)", "isotope": "27Al", "quadrupole_coupling_size_MHz": 7.62, "highest_NQR_line_MHz": 2.29}}}, "structure": {"cell": {"a": 7.611, "b": 6.99, "c": 6.025}, "sites": [["La", "4c", 0.0325, 0.25, 0.1585], ["Pd", "8d", 0.1735, 0.0528, 0.5872], ["Al", "4c", 0.3774, 0.25, 0.8423]], "relaxed_in": "r²SCAN", "starting_structure": "a calculated one from the Alexandria database"}, "ground_state": {"method": "r²SCAN", "program": "our DFT code", "energy_above_hull_meV_per_atom": 0, "magnetic_order": "none"}, "notes_on_the_results": {"notes": ["Among the atoms of Al, Vzz lies along 2 different directions.", "By Löwdin's projections, Al's p orbital along the axis of Vzz holds 0.68 electrons, and the two across it 0.82 each on average. These counts move charge from anions to cations, so they compare only between sites with like neighbours, and to about 0.03 electron. In our tests an imbalance of under 0.2 electron followed the gradient poorly.", "At La and Pd, a coarser mesh of k-points may change the gradient by up to a quarter, or by 0.04 × 10²¹ V/m² where it is small.", "Where the asymmetry is near 1, Vzz's sign and axis say little."]}, "run_times": {"this_property": ["Our DFT code, r²SCAN single point with electric field gradients, 2 runs (16 atoms): 9 s (300 k-points) and 51 s (588 k-points) on 16 vCPUs.", "Our DFT code, r²SCAN single point (16 atoms, 300 k-points): 12 s on 16 vCPUs (AMD EPYC).", "Together these used 19 vCPU-minutes."]}}